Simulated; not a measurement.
{"formula": "PrPdSn", "space_group": "P-62m", "property": "surface energy and work function", "of": {"face": "(1 0 -1 0)", "termination": "Pr, with Pd at 0.52 Å beneath it as cut"}, "method": {"name": "r²SCAN on a slab", "program": "our DFT code", "known_error": "In our r²SCAN tests, work functions were 0.2 eV too low on average and up to 0.7 (37 faces of 16 crystals), and five elements' mean surface energies within 21% of measurement; compounds' are untested."}, "notes": ["The surface stress is rough: in our test on one face of a metal, it went from 0.8 to 1.9 N/m with the mesh and the thickness.", "The cut breaks 12.6 Pr–Pd (3.11 Å), 12.6 Pr–Sn (3.32 Å) and 6.3 Pd–Sn (2.93 Å) bonds per nm², for the two new faces together.", "The slab is bare and stoichiometric. A learned potential (PET-OMat) chose its cut and starting positions, from which r²SCAN relaxed it. A reconstruction may have been missed, and no other thickness was tried.", "The values leave out spin–orbit coupling.", "The remaining notes are on the crystal's structure and ground state.", "Pr is calculated as trivalent, with its 4f electrons held in the core, so their moment and levels are left out. Its PAW file is pslibrary's, regenerated with an added f projector that was set by agreement with VASP.", "The ground state's values with spin–orbit coupling are our DFT code's without it, plus the changes that VASP finds in r²SCAN, since our DFT code can't add it with our PAW files that hold 4f electrons in the core."], "structure": {"cell": {"a": 7.653, "c": 4.16}, "sites": [["Pr", "3f", 0.4125, 0, 0], ["Pd", "1a", 0, 0, 0], ["Pd", "2d", "1/3", "2/3", 0.5], ["Sn", "3g", 0.7507, 0, 0.5]], "relaxed_in": "r²SCAN", "starting_structure": "a calculated one from the Materials Project", "slab": {"atoms": 18, "thickness_A": 13.3, "surface_cell": {"a": 4.16, "b": 7.65, "gamma": 90.0}}}, "values": {"surface_energy_J_per_m2": 1.2, "work_function_eV": 2.89, "tensile_surface_stress_averaged_over_directions_N_per_m": 1.2, "outer_atoms_move_out_from_slab_middle_A": {"Pr": -0.18}}, "ground_state": {"method": "r²SCAN", "program": "our DFT code", "energy_above_hull_meV_per_atom": 0, "magnetic_order_without_4f_moments": "none"}, "notes_on_the_results": {"notes": ["Another cut of this face gives 1.17 J/m²."]}, "run_times": {"this_property": ["The learned potential PET-OMat, first guess at the structure, which DFT may not use (9 atoms): 8 s on 4 vCPUs (Intel Xeon).", "The learned potential PET-OMat, screening and relaxations of candidate slabs, 3 runs (at most 112 atoms): from 24 s (1 face) to 2.8 min (10 faces) on 16 vCPUs, summing to 3.7 min.", "Our DFT code, r²SCAN relaxation in a fixed cell, 4 runs (cell with vacuum): from 28 s (27 atoms, 25 k-points, 5 steps) to 1.7 min (36 atoms, 25 k-points, 6 steps) on 16 vCPUs (AMD EPYC), summing to 4.0 min.", "Our DFT code, r²SCAN single point, 5 runs: from 30 s (27 atoms, 64 k-points, cell with vacuum) to 84 s (36 atoms, 49 k-points, cell with vacuum) on 16 vCPUs (AMD EPYC), summing to 4.6 min.", "Our DFT code, r²SCAN single point, 3 runs (9 atoms): from 35 s (1,024 k-points) to 2.0 min (1,176 k-points) on 4 vCPUs (AMD EPYC), summing to 4.4 min.", "Together these used 3.6 vCPU-hours.", "These runs were for 4 cuts of its faces together."]}}